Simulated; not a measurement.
{"series": "XPS lines: the dangling bonds of one stack, in a stack of nitrided SiO₂ on strained Si₀.₇₅Ge₀.₂₅(110)", "what_changes": "its site. The atom with the hole differs too, as each member says", "about": "These values are gathered from the members' own records, and the series may have further members that aren't given here. A pair of members is compared in the methods that have both. The methods disagree on it if two put it in opposite orders, each by more than any stated margin, and it's otherwise too close to tell if one is within that margin. Signs are counted likewise. A percentage is null where the mean size is within the margin. Agreement between methods doesn't show that they're right.", "quantities": [{"quantity": "the change that the defect makes in an atom's O 1s binding energy, in eV, with the defect in charge −1", "methods_and_checks": ["XPS binding energies by ΔSCF in VASP 6.6.1, with plane waves to 420 eV and PAW potentials, in the screened hybrid HSE06, the meta-GGA r²SCAN and the GGA PBEsol, each self-consistent. A binding energy is the total energy with one core electron taken from one atom, less the ground state's, with the atoms held. The valence electrons relax about the hole. The hole is spherical and has no spin, and the other core electrons are frozen, so there are no multiplets, spin–orbit splittings, satellites or widths. The structures were relaxed beforehand in our DFT code's HSE06. The runs have the one k-point (¼, ¼, ¼). The electron leaves the cell, and the hole's periodic images are removed by this study's own solution of Komsa and Pasquarello's model, with the layers' calculated optical permittivities. That leaves a lone hole at its nearest interface, with the thick layer on each side going on for ever, and with any layer of under 8.5 Å between them as it is. No layer has free carriers. The defect has the lowest form that a search found near its site, from starts that were built by rule or proposed by learned potentials. It's named as it was built, and its bonds show what it became. Only a few of the added and near atoms have a hole. Most near ones were picked for a bond to an added atom or for the largest change of their potential in our DFT code, so they aren't typical. Each charge has the spin that a search for lower electronic states found in our DFT code, and keeps it with the hole. Of the charges that stayed at the defect, those given are up to three that HSE06 has lowest as the Fermi level crosses the gap of Si₀.₇₅Ge₀.₂₅, with the one at its top, and the neutral one of a bare O vacancy. None under −4 was tried, and those over +4 only for some impurities and added protons. The defect's own images are removed by that model too, with static permittivities, and its cell is lined up with the clean stack at the far atoms. Each binding energy is calculated as a difference from the same line in a gas, and put on an absolute scale by the measured O 1s at 539.9 eV in H₂O (as given in Huang, J. Chem. Theory Comput., 20, 7990, 2024). A shift uses no measured value. The valence edge of Si₀.₇₅Ge₀.₂₅ is its bulk's, at the layer's middle in the clean stack, in each functional's own bands, and a crystal's includes spin–orbit coupling. Its distance from this cell's last filled level is our DFT code's, with r²SCAN's for PBEsol. A measurement from the Fermi level is higher by that level's height over the edge. Against measurements, this study's HSE06 values (r²SCAN's at metals) were off on average by 0.32 eV (28.4%) in 55 shifts of atoms at interfaces or defects (with the right sign in 50 of the 51 of 0.3 eV or more), 0.33 eV (12.1%) in 16 shifts between layers (with the right sign in 16 of the 16 of 0.3 eV or more) and 0.42 eV (42% of a typical shift of 1 eV) in 38 lines counted from another element's or from a metal's Fermi level. Our marks are 25% with nine right signs in ten for each of the first two groups, and 0.5 eV for the third. By those, the first misses. Without GeO₂'s values, whose miss led us to change Ge's PAW file, the first group was 0.29 eV (26.6%) off, and the first misses. 49 more measured values have no calculated one. A measured peak's assignment to a bonding is itself often inferred, and some were measured on another shell, as Ga's and Ge's 3d. Of the shifts in the first two groups, O's 12 were 0.50 eV (32.1%) off. As a test of the frozen core, HSE06's shifts between gas molecules were set against all-electron ΔSCF in PySCF: O 1s was, on average over 15 shifts, 0.02 eV (1%) off. Each value is one atom's, in one small model, and atoms of one bonding differ by a few tenths of an eV in a glass. The core is frozen but for the hole."], "members": [{"member": "a dangling bond on Si, backed by two Si and one Ge (built at H121), 0.3 Å into the Si₀.₇₅Ge₀.₂₅ from interface 1: O196, 3.1 Å from the defect's centre, with bonds to two Si", "HSE06": -0.59, "r²SCAN": -0.56, "PBEsol": -0.48}, {"member": "a dangling bond on Si, backed by two Si and one Ge (built at H122), 0.6 Å into the Si₀.₇₅Ge₀.₂₅ from interface 2: O233, 3.4 Å from the defect's centre, with bonds to two Si", "HSE06": -0.57, "r²SCAN": -0.54, "PBEsol": -0.46}], "agreement": {"margin": 0.1, "all methods": {"on_each_member's_sign": {"agree": 2, "disagree": 0}, "on_each_pair's_order": {"agree": 0, "disagree": 0, "too_close_to_tell": 1}}, "r²SCAN against HSE06": {"on_each_member's_sign": {"agree": 2, "disagree": 0}, "on_each_pair's_order": {"agree": 0, "disagree": 0, "too_close_to_tell": 1}, "mean_difference": 0.03, "mean_absolute_difference_as_percent_of_the_mean_size": 5.2, "mean_absolute_difference_in_changes_between_members_as_percent_of_their_mean_size": null}, "PBEsol against HSE06": {"on_each_member's_sign": {"agree": 2, "disagree": 0}, "on_each_pair's_order": {"agree": 0, "disagree": 0, "too_close_to_tell": 1}, "mean_difference": 0.11, "mean_absolute_difference_as_percent_of_the_mean_size": 19.0, "mean_absolute_difference_in_changes_between_members_as_percent_of_their_mean_size": null}}}, {"quantity": "the change that the defect makes in an atom's Si 2p binding energy, in eV, with the defect in charge −1", "methods_and_checks": ["XPS binding energies by ΔSCF in VASP 6.6.1, with plane waves to 420 eV and PAW potentials, in the screened hybrid HSE06, the meta-GGA r²SCAN and the GGA PBEsol, each self-consistent. A binding energy is the total energy with one core electron taken from one atom, less the ground state's, with the atoms held. The valence electrons relax about the hole. The hole is spherical and has no spin, and the other core electrons are frozen, so there are no multiplets, spin–orbit splittings, satellites or widths. The structures were relaxed beforehand in our DFT code's HSE06. The runs have the one k-point (¼, ¼, ¼). The electron leaves the cell, and the hole's periodic images are removed by this study's own solution of Komsa and Pasquarello's model, with the layers' calculated optical permittivities. That leaves a lone hole at its nearest interface, with the thick layer on each side going on for ever, and with any layer of under 8.5 Å between them as it is. No layer has free carriers. The defect has the lowest form that a search found near its site, from starts that were built by rule or proposed by learned potentials. It's named as it was built, and its bonds show what it became. Only a few of the added and near atoms have a hole. Most near ones were picked for a bond to an added atom or for the largest change of their potential in our DFT code, so they aren't typical. Each charge has the spin that a search for lower electronic states found in our DFT code, and keeps it with the hole. Of the charges that stayed at the defect, those given are up to three that HSE06 has lowest as the Fermi level crosses the gap of Si₀.₇₅Ge₀.₂₅, with the one at its top, and the neutral one of a bare O vacancy. None under −4 was tried, and those over +4 only for some impurities and added protons. The defect's own images are removed by that model too, with static permittivities, and its cell is lined up with the clean stack at the far atoms. Each binding energy is calculated as a difference from the same line in a gas, and put on an absolute scale by the measured Si 2p at 107.3 eV in SiH₄ (as given in Ozaki, arXiv:1607.05544, 2016). A shift uses no measured value. The valence edge of Si₀.₇₅Ge₀.₂₅ is its bulk's, at the layer's middle in the clean stack, in each functional's own bands, and a crystal's includes spin–orbit coupling. Its distance from this cell's last filled level is our DFT code's, with r²SCAN's for PBEsol. A measurement from the Fermi level is higher by that level's height over the edge. Against measurements, this study's HSE06 values (r²SCAN's at metals) were off on average by 0.32 eV (28.4%) in 55 shifts of atoms at interfaces or defects (with the right sign in 50 of the 51 of 0.3 eV or more), 0.33 eV (12.1%) in 16 shifts between layers (with the right sign in 16 of the 16 of 0.3 eV or more) and 0.42 eV (42% of a typical shift of 1 eV) in 38 lines counted from another element's or from a metal's Fermi level. Our marks are 25% with nine right signs in ten for each of the first two groups, and 0.5 eV for the third. By those, the first misses. Without GeO₂'s values, whose miss led us to change Ge's PAW file, the first group was 0.29 eV (26.6%) off, and the first misses. 49 more measured values have no calculated one. A measured peak's assignment to a bonding is itself often inferred, and some were measured on another shell, as Ga's and Ge's 3d. Of the shifts in the first two groups, Si's 36 were 0.20 eV (10.8%) off. As a test of the frozen core, HSE06's shifts between gas molecules were set against all-electron ΔSCF in PySCF: Si 2p was, on average over 5 shifts, 0.26 eV (12%) too large. Each value is one atom's, in one small model, and atoms of one bonding differ by a few tenths of an eV in a glass. The core is frozen but for the hole."], "members": [{"member": "a dangling bond on Si, backed by two Si and one Ge (built at H121), 0.3 Å into the Si₀.₇₅Ge₀.₂₅ from interface 1: Si112, 0.0 Å from the defect's centre, with bonds to two Si and one Ge", "HSE06": -1.47, "r²SCAN": -1.44, "PBEsol": -1.22}, {"member": "a dangling bond on Si, backed by two Si and one Ge (built at H122), 0.6 Å into the Si₀.₇₅Ge₀.₂₅ from interface 2: Si12, 0.0 Å from the defect's centre, with bonds to two Si and one Ge", "HSE06": -1.49, "r²SCAN": -1.47, "PBEsol": -1.24}], "agreement": {"margin": 0.1, "all methods": {"on_each_member's_sign": {"agree": 2, "disagree": 0}, "on_each_pair's_order": {"agree": 0, "disagree": 0, "too_close_to_tell": 1}}, "r²SCAN against HSE06": {"on_each_member's_sign": {"agree": 2, "disagree": 0}, "on_each_pair's_order": {"agree": 0, "disagree": 0, "too_close_to_tell": 1}, "mean_difference": 0.025, "mean_absolute_difference_as_percent_of_the_mean_size": 1.7, "mean_absolute_difference_in_changes_between_members_as_percent_of_their_mean_size": null}, "PBEsol against HSE06": {"on_each_member's_sign": {"agree": 2, "disagree": 0}, "on_each_pair's_order": {"agree": 0, "disagree": 0, "too_close_to_tell": 1}, "mean_difference": 0.25, "mean_absolute_difference_as_percent_of_the_mean_size": 16.9, "mean_absolute_difference_in_changes_between_members_as_percent_of_their_mean_size": null}}}, {"quantity": "the change that the defect makes in an atom's O 1s binding energy, in eV, with the defect in charge 0", "methods_and_checks": ["XPS binding energies by ΔSCF in VASP 6.6.1, with plane waves to 420 eV and PAW potentials, in the screened hybrid HSE06, the meta-GGA r²SCAN and the GGA PBEsol, each self-consistent. A binding energy is the total energy with one core electron taken from one atom, less the ground state's, with the atoms held. The valence electrons relax about the hole. The hole is spherical and has no spin, and the other core electrons are frozen, so there are no multiplets, spin–orbit splittings, satellites or widths. The structures were relaxed beforehand in our DFT code's HSE06. The runs have the one k-point (¼, ¼, ¼). The electron leaves the cell, and the hole's periodic images are removed by this study's own solution of Komsa and Pasquarello's model, with the layers' calculated optical permittivities. That leaves a lone hole at its nearest interface, with the thick layer on each side going on for ever, and with any layer of under 8.5 Å between them as it is. No layer has free carriers. The defect has the lowest form that a search found near its site, from starts that were built by rule or proposed by learned potentials. It's named as it was built, and its bonds show what it became. Only a few of the added and near atoms have a hole. Most near ones were picked for a bond to an added atom or for the largest change of their potential in our DFT code, so they aren't typical. Each charge has the spin that a search for lower electronic states found in our DFT code, and keeps it with the hole. Of the charges that stayed at the defect, those given are up to three that HSE06 has lowest as the Fermi level crosses the gap of Si₀.₇₅Ge₀.₂₅, with the one at its top, and the neutral one of a bare O vacancy. None under −4 was tried, and those over +4 only for some impurities and added protons. The defect's own images are removed by that model too, with static permittivities, and its cell is lined up with the clean stack at the far atoms. Each binding energy is calculated as a difference from the same line in a gas, and put on an absolute scale by the measured O 1s at 539.9 eV in H₂O (as given in Huang, J. Chem. Theory Comput., 20, 7990, 2024). A shift uses no measured value. The valence edge of Si₀.₇₅Ge₀.₂₅ is its bulk's, at the layer's middle in the clean stack, in each functional's own bands, and a crystal's includes spin–orbit coupling. Its distance from this cell's last filled level is our DFT code's, with r²SCAN's for PBEsol. A measurement from the Fermi level is higher by that level's height over the edge. Against measurements, this study's HSE06 values (r²SCAN's at metals) were off on average by 0.32 eV (28.4%) in 55 shifts of atoms at interfaces or defects (with the right sign in 50 of the 51 of 0.3 eV or more), 0.33 eV (12.1%) in 16 shifts between layers (with the right sign in 16 of the 16 of 0.3 eV or more) and 0.42 eV (42% of a typical shift of 1 eV) in 38 lines counted from another element's or from a metal's Fermi level. Our marks are 25% with nine right signs in ten for each of the first two groups, and 0.5 eV for the third. By those, the first misses. Without GeO₂'s values, whose miss led us to change Ge's PAW file, the first group was 0.29 eV (26.6%) off, and the first misses. 49 more measured values have no calculated one. A measured peak's assignment to a bonding is itself often inferred, and some were measured on another shell, as Ga's and Ge's 3d. Of the shifts in the first two groups, O's 12 were 0.50 eV (32.1%) off. As a test of the frozen core, HSE06's shifts between gas molecules were set against all-electron ΔSCF in PySCF: O 1s was, on average over 15 shifts, 0.02 eV (1%) off. Each value is one atom's, in one small model, and atoms of one bonding differ by a few tenths of an eV in a glass. The core is frozen but for the hole."], "members": [{"member": "a dangling bond on Si, backed by two Si and one Ge (built at H121), 0.7 Å into the Si₀.₇₅Ge₀.₂₅ from interface 1: O196, 3.1 Å from the defect's centre, with bonds to two Si", "HSE06": -0.01, "r²SCAN": -0.02, "PBEsol": -0.04}, {"member": "a dangling bond on Si, backed by two Si and one Ge (built at H122), 1.0 Å into the Si₀.₇₅Ge₀.₂₅ from interface 2: O233, 3.4 Å from the defect's centre, with bonds to two Si", "HSE06": 0.01, "r²SCAN": 0.0, "PBEsol": -0.02}], "agreement": {"margin": 0.1, "all methods": {"on_each_member's_sign": {"agree": 0, "disagree": 0, "too_close_to_tell": 2}, "on_each_pair's_order": {"agree": 0, "disagree": 0, "too_close_to_tell": 1}}, "r²SCAN against HSE06": {"on_each_member's_sign": {"agree": 0, "disagree": 0, "too_close_to_tell": 2}, "on_each_pair's_order": {"agree": 0, "disagree": 0, "too_close_to_tell": 1}, "mean_difference": -0.01, "mean_absolute_difference_as_percent_of_the_mean_size": null, "mean_absolute_difference_in_changes_between_members_as_percent_of_their_mean_size": null}, "PBEsol against HSE06": {"on_each_member's_sign": {"agree": 0, "disagree": 0, "too_close_to_tell": 2}, "on_each_pair's_order": {"agree": 0, "disagree": 0, "too_close_to_tell": 1}, "mean_difference": -0.03, "mean_absolute_difference_as_percent_of_the_mean_size": null, "mean_absolute_difference_in_changes_between_members_as_percent_of_their_mean_size": null}}}]}